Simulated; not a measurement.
{"formula": "GeS", "space_group": "Pmma", "property": "relaxed structure and formation energy", "method": {"name": "r²SCAN+rVV10", "program": "dft", "known_error": "On layered crystals in our tests, it missed measured formation enthalpies by 0.08 eV per atom and volumes by 1.9% on average. Its competing phases and elements may have used one too. Put on one zero, their energies agreed within 0.13 meV per atom in nine of ten, but about one magnetic run in fifty ended in another state."}, "notes": ["A learned potential took the relaxation's first steps, and DFT finished it. No distortion of lower symmetry was looked for, except any that an order of spins or orbitals brings, so the crystal may be unstable against one.", "The hull is built from a list of measured and predicted phases of these elements, in the same method. Most of those were relaxed by a learned potential and then loosely by DFT, which in a few left the potential's cell as it was.", "The formation energy is relative to diamond Ge and orthorhombic S₈."], "caution": "Some of these results are doubtful; see the notes after them.", "values": {"formation_energy_eV_per_atom": -0.25, "energy_above_hull_meV_per_atom": 50, "cohesive_energy_eV_per_atom": 3.82, "band_gap_eV": 0.0, "states_at_fermi_level_per_eV_per_atom": 0.008, "unenhanced_sommerfeld_coefficient_mJ_per_K2_per_mol_of_atoms": 0.018, "density_g_per_cm3": 3.31, "volume_Å3_per_atom": 26.27, "magnetic_order": "none", "dimensions_of_bonding": 2, "is_polar": false, "nearest_neighbours_Å": {"Ge–S": 2.24}, "neighbours": {"Ge": "2 S at 2.24 Å (99° apart) and 2 Ge at 2.47 Å", "S": "2 Ge at 2.24 Å (99° apart)"}, "lowest_mixture_of_other_formulas": [{"formula": "GeS2", "space_group": "I-42d", "share_of_atoms": 0.75, "formation_energy_eV_per_atom": -0.399, "structure_is_from": "the Materials Project"}, {"formula": "Ge", "share_of_atoms": 0.25}], "energy_above_that_mixture_meV_per_atom": 50}, "measured": ["Measured on GeS (Pnma): band gap 1.7 eV (approximate value).", "Measured on GeS (orthorhombic layered, Pnma): band gap 1.69 eV (80 K, optical absorption).", "Measured on GeS (orthorhombic distorted rocksalt, Pnma): band gap 1.7 eV.", "Measured on GeS (Pnma): cohesive energy 715 kJ/mol, or 3.71 eV per atom (heats of formation).", "Measured on GeS (Pnma): cohesive energy 3.71 eV per atom (heats of formation).", "Measured on GeS (Pnma): cohesive energy 715 kJ/mol (heats of formation).", "Measured on GeS (amorphous): density 3.31 g/cm³ (red-brown form, specific gravity).", "Measured on GeS (amorphous): density 3.31 g/cm³ (freshly precipitated powder).", "Measured on GeS (amorphous): density 3.31 g/cm³.", "Measured on GeS (Pnma): formation enthalpy -69 kJ/mol (298 K).", "Measured on GeS (orthorhombic, Pnma): formation enthalpy -69 kJ/mol.", "Measured on GeS (Pnma): volume 20.48 Å³/atom (diffraction)."], "structure": {"cell": {"a": 4.137, "b": 3.41, "c": 7.447}, "sites": [["Ge", "2e", 0.25, 0, 0.0912], ["S", "2f", 0.25, 0.5, 0.2855]], "relaxed_in": "r²SCAN+rVV10", "before_relaxation": {"source": "a calculated one from the Alexandria database", "space_group": "Pmma", "cell": {"a": 4.273, "b": 3.454, "c": 7.985}, "sites": [["Ge", "2e", 0.25, 0, 0.086], ["S", "2f", 0.25, 0.5, 0.2689]]}}, "notes_on_the_results": {"notes": ["The states at the Fermi level are averaged over about 0.1 eV. The mesh of k-points doesn't resolve so few, so they and the Sommerfeld coefficient are only rough.", "The strongest bonds, judged by their lengths, form layers, and the shortest contact between those is S–S at 3.81 Å.", "Another structure of this formula, a measured one (COD 2107064) in space group Pnma, lies 30 meV per atom below the crystal. That structure has a formation energy of −0.280 eV per atom and 21.1 Å³ per atom, and is listed with 8 atoms in its primitive cell. On its own mesh of k-points, that structure's gap is 1.3 eV in r²SCAN+rVV10.", "No moments survive from a start with parallel spins.", "Any gap is under 0.05 eV, as the valence and conduction bands touch or nearly do.", "Its bands, in r²SCAN+rVV10, touch or overlap only slightly, and that functional can close a real gap."]}, "run_times": {"relaxation_and_ground_state": ["The learned potential PET-MAD, first guess at the structure, which DFT may not use (4 atoms): 10 s on 4 vCPUs (AMD EPYC).", "r²SCAN+rVV10 single point, 3 runs (4 atoms): from 5 s (80 k-points, spin-polarised) to 6 s (120 k-points, spin-polarised, light settings) on 4 vCPUs (AMD EPYC), summing to 16 s.", "r²SCAN+rVV10 relaxation, 2 runs (4 atoms): 9 s (168 k-points, 8 steps) and 11 s (360 k-points, 5 steps) on 4 vCPUs (AMD EPYC).", "r²SCAN+rVV10 single point with band energies, 3 runs (4 atoms, 210 k-points): from 5 s (bands at 15 k-points) to 8 s (bands at 211 k-points) on 4 vCPUs (AMD EPYC), summing to 19 s.", "r²SCAN+rVV10 single point with band energies (4 atoms, 210 k-points, bands at 1,120 k-points): 9 s on 16 vCPUs (AMD EPYC).", "Together these used 6.7 vCPU-minutes."]}}